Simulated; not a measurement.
{"material": "amorphous Zr₈₁Al₁₃La₆ oxide", "family": "amorphous high-κ oxides", "design": {"base": "Zr", "second": "Al", "second_percent": 13, "third": "La", "third_percent": 6, "fourth": null, "fourth_percent": 0, "nitrogen": 0}, "nominal_atomic_percent": {"Al": 4.48, "La": 2.07, "O": 65.58, "Zr": 27.88}, "method": "One cell of this glass, which learned potentials quenched from the melt and DFT then relaxed. One cell's values scatter about the glass's. Springs kept the hot anions from pairing. So fast a quench leaves more disorder than a real glass has, and the composition may really crystallise or unmix. VASP then calculated the cells in r²SCAN+rVV10 at one k-point, without spin. A cell counts as relaxed if no force is over 0.15 eV/Å. A learned potential proposes how the ions follow a strain or a field, and directions in which it slides are pinned. That can leave one cell's modulus a fifth too high. The moduli are Voigt's averages, an upper bound. Neighbours are counted within 1.32 times the cation's usual distance to its three nearest anions, and their means are over the cations. The mean bond length averages each kind of bond's median. The formation energy is from the elements' crystals and molecules, whose runs had their own cutoff and k-meshes, with no correction. The electrons' responses are plain r²SCAN's. The spectrum is of independent electrons on a finer mesh, with the empty bands raised by HSE06's shift. Tauc's line is fitted where α is 30,000 to 200,000 per cm, and no gap is given where it ends well below the cells' lowest transitions. The index is at 633 nm, from ε∞ in a finite field, with that spectrum's dispersion.", "check_against_measurements": {"summary": "Against measurements on dense films and bulk glasses of oxides and oxynitrides, this method's mean error, and its root-mean-square error in a change, were: density 1% low and 5% (45 cases); Young's modulus 18% low and 21% (29 cases); index 1% high and 3% (34 cases); dielectric constant κ 3% low and 37% (76 cases); Tauc gap 13% low and 23% (31 cases, and 1 with no value). Over amorphous materials of all sorts, they were 1% high and 2% for 50 bond lengths, and 1% high and 13% for 53 coordination numbers. No formation energy or thermal conductivity was compared.", "properties": {"density": {"bar": "met", "least_change_taken_as_resolved": "12%"}, "Young's modulus": {"bar": "missed, with an error in a change of 21% (23% among films), against a bar of 11% and 64% for predicting no change", "least_change_taken_as_resolved": "26%"}, "refractive index": {"bar": "missed, with an error in a change of 4.1% among films, against a bar of 3.5% and 19% for predicting no change", "least_change_taken_as_resolved": "7%"}, "dielectric constant κ": {"bar": "missed, with an error in a change of 37% (45% among films), against a bar of 15% and 90% for predicting no change", "least_change_taken_as_resolved": "57%"}, "Tauc gap": {"bar": "missed, with an error in a change of 23%, against a bar of 9% and 39% for predicting no change", "least_change_taken_as_resolved": "26%"}, "mean bond length": {"bar": "missed, with an error in a change of 2.7% among films, against a bar of 2% and 22% for predicting no change", "least_change_taken_as_resolved": "4%"}, "mean coordination number": {"bar": "missed, with an error in a change of 13% (15% among films), against a bar of 10% and 69% for predicting no change", "least_change_taken_as_resolved": "17%"}}}, "known_limit": "In the comparison with measurements, five of nine films with much La or Zr had a calculated κ of 1.6 to 1.8 times the measured one, though two of LaLuO₃ had a third too little. So a rise in κ that comes from adding either may not be real.", "atoms_in_the_cell": {"Al": 4, "La": 2, "O": 65, "Zr": 28}, "density_g_per_cm3": 5.545, "youngs_modulus_gpa": 150.121, "mean_coordination": 6.559, "mean_bond_length_angstrom": 2.146, "formation_energy_ev_per_atom": -3.655, "static_dielectric_constant": 24.049, "refractive_index": 2.17, "tauc_gap_ev": 5.133, "bulk_modulus_gpa": 142.56, "shear_modulus_gpa": 56.671, "electronic_dielectric_constant": 4.553, "hse06_gap_between_levels_at_gamma_ev": 5.116, "failures": [], "structure_from_the_learned_potential": {"cubic_cell_side_angstrom": 10.608, "positions_angstrom": {"Al": [[1.477, 6.807, 4.819], [2.377, 9.521, 5.768], [8.966, 1.92, 5.946], [4.671, 1.053, 5.616]], "La": [[9.613, 6.955, 0.337], [0.831, 1.929, 3.502]], "O": [[4.47, 1.546, 9.899], [7.772, 8.195, 10.131], [2.971, 9.945, 9.941], [3.364, 0.094, 4.833], [4.465, 5.296, 4.879], [8.758, 0.319, 5.023], [5.307, 7.272, 1.183], [9.648, 3.544, 6.987], [8.064, 5.935, 7.294], [0.297, 6.156, 8.25], [10.05, 0.785, 7.015], [4.064, 4.489, 9.478], [9.241, 2.148, 9.378], [8.604, 5.31, 4.815], [1.546, 0.911, 8.958], [2.333, 0.375, 2.043], [0.449, 1.674, 0.712], [7.287, 0.312, 1.981], [6.458, 3.056, 9.647], [5.865, 0.53, 4.47], [2.65, 3.258, 0.898], [3.108, 6.139, 0.374], [6.175, 4.051, 7.19], [6.66, 3.751, 4.178], [1.331, 2.44, 5.718], [8.189, 8.49, 4.947], [4.927, 8.168, 9.179], [3.016, 5.593, 7.295], [6.583, 9.705, 8.035], [7.702, 1.822, 7.215], [6.146, 3.717, 1.526], [8.015, 8.46, 2.306], [0.749, 5.406, 0.369], [7.338, 0.394, 10.195], [2.275, 6.461, 3.309], [2.879, 3.015, 7.554], [1.08, 9.288, 7.036], [3.198, 8.593, 2.373], [5.712, 7.039, 6.76], [3.62, 9.511, 7.198], [0.143, 3.901, 2.316], [2.63, 3.604, 3.577], [10.458, 7.483, 2.623], [2.427, 7.586, 8.967], [1.126, 5.195, 5.465], [0.984, 3.644, 9.192], [4.928, 1.151, 7.328], [1.018, 9.607, 4.495], [8.933, 4.771, 9.893], [8.515, 5.634, 2.077], [9.314, 2.676, 4.36], [4.309, 5.219, 2.288], [4.941, 10.028, 0.795], [9.909, 10.079, 9.776], [4.353, 2.706, 5.212], [10.138, 10.415, 2.302], [6.502, 5.969, 9.521], [8.549, 2.557, 1.363], [8.893, 8.867, 7.586], [6.466, 6.59, 3.925], [5.566, 8.921, 3.25], [2.862, 7.783, 5.462], [10.427, 7.321, 5.328], [4.731, 1.712, 2.235], [1.174, 8.499, 0.434]], "Zr": [[2.468, 1.41, 0.257], [10.011, 5.597, 6.612], [7.385, 10.018, 3.844], [10.264, 3.568, 0.201], [4.749, 10.294, 8.73], [3.819, 7.425, 7.369], [2.051, 4.903, 1.985], [4.803, 3.021, 8.277], [4.238, 10.429, 2.899], [9.234, 0.67, 0.74], [3.468, 8.156, 0.258], [7.044, 7.588, 8.296], [2.062, 5.436, 9.221], [8.355, 3.846, 3.018], [4.816, 3.525, 3.317], [6.176, 1.793, 0.704], [7.963, 3.738, 8.454], [8.34, 0.218, 8.363], [6.56, 5.391, 5.612], [2.808, 4.018, 5.739], [6.62, 8.915, 0.982], [4.541, 6.967, 3.372], [8.735, 7.009, 3.65], [1.152, 9.481, 9.054], [5.294, 5.257, 0.276], [0.799, 2.288, 7.686], [1.044, 9.086, 2.436], [9.882, 9.372, 5.906]]}}, "structure_relaxed_by_dft": {"cubic_cell_side_angstrom": 10.603, "positions_angstrom": {"Al": [[1.478, 6.795, 4.819], [2.373, 9.531, 5.775], [8.957, 1.921, 5.943], [4.684, 1.054, 5.615]], "La": [[9.603, 6.948, 0.345], [0.829, 1.918, 3.502]], "O": [[4.463, 1.55, 9.891], [7.763, 8.186, 10.119], [2.968, 9.94, 9.948], [3.372, 0.094, 4.839], [4.467, 5.291, 4.865], [8.757, 0.326, 5.012], [5.314, 7.26, 1.177], [9.645, 3.541, 6.992], [8.057, 5.926, 7.295], [0.292, 6.142, 8.248], [10.043, 0.787, 7.003], [4.059, 4.486, 9.473], [9.244, 2.146, 9.375], [8.601, 5.311, 4.818], [1.539, 0.91, 8.958], [2.332, 0.371, 2.047], [0.446, 1.667, 0.724], [7.281, 0.319, 1.973], [6.454, 3.07, 9.651], [5.868, 0.525, 4.461], [2.645, 3.258, 0.906], [3.101, 6.132, 0.375], [6.168, 4.053, 7.187], [6.655, 3.751, 4.181], [1.33, 2.426, 5.72], [8.191, 8.491, 4.942], [4.919, 8.161, 9.171], [3.013, 5.591, 7.285], [6.578, 9.703, 8.024], [7.692, 1.821, 7.214], [6.152, 3.706, 1.54], [8.033, 8.457, 2.295], [0.747, 5.405, 0.376], [7.33, 0.398, 10.182], [2.288, 6.457, 3.317], [2.875, 3.02, 7.554], [1.076, 9.291, 7.035], [3.203, 8.59, 2.36], [5.709, 7.048, 6.747], [3.607, 9.511, 7.206], [0.133, 3.902, 2.318], [2.631, 3.599, 3.577], [10.47, 7.472, 2.636], [2.421, 7.582, 8.962], [1.121, 5.186, 5.462], [0.99, 3.633, 9.201], [4.922, 1.147, 7.329], [1.014, 9.629, 4.497], [8.927, 4.773, 9.896], [8.505, 5.633, 2.08], [9.306, 2.681, 4.369], [4.311, 5.211, 2.276], [4.946, 10.029, 0.787], [9.899, 10.072, 9.773], [4.357, 2.703, 5.214], [10.125, 10.393, 2.299], [6.499, 5.959, 9.501], [8.544, 2.558, 1.357], [8.89, 8.863, 7.581], [6.474, 6.593, 3.919], [5.577, 8.914, 3.222], [2.842, 7.789, 5.468], [10.429, 7.319, 5.329], [4.724, 1.705, 2.233], [1.166, 8.493, 0.433]], "Zr": [[2.46, 1.411, 0.255], [9.998, 5.598, 6.6], [7.393, 10.012, 3.831], [10.257, 3.563, 0.205], [4.751, 10.29, 8.734], [3.815, 7.426, 7.356], [2.048, 4.903, 1.988], [4.796, 3.017, 8.274], [4.234, 10.421, 2.895], [9.221, 0.668, 0.739], [3.469, 8.141, 0.251], [7.047, 7.585, 8.281], [2.057, 5.432, 9.218], [8.352, 3.843, 3.02], [4.813, 3.521, 3.315], [6.171, 1.789, 0.704], [7.95, 3.757, 8.452], [8.333, 0.216, 8.356], [6.545, 5.392, 5.607], [2.808, 4.017, 5.736], [6.618, 8.906, 0.981], [4.551, 6.962, 3.346], [8.736, 7.006, 3.65], [1.15, 9.473, 9.053], [5.304, 5.238, 0.27], [0.791, 2.289, 7.686], [1.05, 9.081, 2.43], [9.885, 9.382, 5.898]]}}, "run_times": ["melt and quench on the learned potential PET-MAD-S 1.6 (with VASP's single points, to correct its pressure), 6 runs (99 to 101 atoms): 8,147 to 8,741 s each on 4 vCPUs (AMD EPYC).", "r²SCAN+rVV10 relaxation in VASP, 6 runs (99 to 101 atoms): 379 to 1,532 s each on 16 vCPUs (AMD EPYC, Intel Xeon).", "r²SCAN response to a field in VASP, 4 runs (99 to 101 atoms): 1,450 to 3,609 s each on 16 vCPUs (AMD EPYC, Intel Xeon).", "r²SCAN+rVV10 force constants in VASP, 4 runs (99 to 101 atoms): 672 to 818 s each on 16 vCPUs (AMD EPYC, Intel Xeon).", "r²SCAN+rVV10 elastic constants in VASP, 6 runs (99 to 101 atoms): 832 to 1,576 s each on 16 vCPUs (AMD EPYC, Intel Xeon).", "HSE06 levels in VASP, 4 runs (99 to 101 atoms): 271 to 395 s each on 16 vCPUs (AMD EPYC, Intel Xeon).", "r²SCAN optical spectrum in VASP, 4 runs (99 to 101 atoms): 804 to 1,600 s each on 16 vCPUs (AMD EPYC, Intel Xeon)."]}